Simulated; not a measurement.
{"formula": "La2PtGa3", "space_group": "Pmm2", "property": "orbital make-up of the electronic states", "method": {"name": "r²SCAN, with Löwdin's projections of the states", "program": "our DFT code", "known_error": "In our tests on 61 crystals, our DFT code and VASP agreed within 0.05 eV on a centre and 1 point on a share nine times in ten, but another choice of orbitals often changes a share by 10 to 60% of itself, and typically moves a centre by 0.1 eV, or by 0.3 for an early metal's d and 0.7 for a metal's p."}, "notes": ["Our DFT code projects the states on free atoms' orbitals, made orthogonal by Löwdin's method, and our own script averages over energy, so counts and shares are approximate.", "A shell's centre is the mean energy of the middle 80% of its filled states, over all its element's atoms, and its marks are the means around their 10% and 90% points. Its count includes its share of the bonds, so a formally empty shell has one too.", "Energies are from the Fermi level, and states are counted down to −12 eV, or −17 for La 5d, Ga 4s and Ga 4p. A shell may have gaps between its marks, so its centre is a mean and needn't be a level. Weight in a distant band can pull a mark far out, and the centre too.", "Densities of states are of both spins, and are converged to about 5%, except beside narrow peaks and in dips. Those at the Fermi level are averaged over about 0.1 eV, so beside a steep edge they take in its tail.", "The rest of the states lies in shells that aren't named, such as most elements' outer s, or in no orbital, as between the atoms. Most metals' empty p shells aren't projected on, so their neighbours' counts and shares take in part of that weight.", "The d shell of La is wide enough to take in part of the neighbours' states, so its weight in the filled states and at the Fermi level can be too high.", "The f shell of La is empty in the free atom, so its count is mixed in from other states, and its weight in the filled states and at the Fermi level depends much on the projection.", "These states are calculated without spin–orbit coupling, which would split Pt 5d."], "structure": {"cell": {"a": 4.259, "b": 4.305, "c": 7.698}, "sites": [["La", "1a", 0, 0, 0], ["La", "1b", 0, 0.5, 0.4833], ["Pt", "1c", 0.5, 0, 0.3289], ["Ga", "1c", 0.5, 0, 0.6607], ["Ga", "1d", 0.5, 0.5, 0.1529], ["Ga", "1d", 0.5, 0.5, 0.8266]], "relaxed_in": "r²SCAN", "starting_structure": "a calculated one from the Alexandria database"}, "values": {"filled_shells": {"La 5d": {"electrons_per_atom": 1.9, "centre_eV": -2.24, "lower_mark_eV": -6.5, "upper_mark_eV": -0.2}, "La 4f": {"electrons_per_atom": 0.2, "centre_eV": -1.6, "lower_mark_eV": -4.4, "upper_mark_eV": -0.2}, "Pt 5d": {"electrons_per_atom": 8.9, "centre_eV": -3.37, "lower_mark_eV": -4.3, "upper_mark_eV": -2.2}, "Ga 4s": {"electrons_per_atom": 1.1, "centre_eV": -6.53, "lower_mark_eV": -8.3, "upper_mark_eV": -2.5}, "Ga 4p": {"electrons_per_atom": 2.2, "centre_eV": -2.24, "lower_mark_eV": -6.1, "upper_mark_eV": -0.3}}, "states_at_the_fermi_level_per_eV_per_atom": 0.81, "mean_states_per_eV_per_atom_in_ranges_from_the_fermi_level": {"−1.5 to 0 eV": 0.66, "−0.3 to 0 eV": 0.85, "0 to 0.3 eV": 0.67, "0 to 1.5 eV": 0.55}, "shares_at_the_fermi_level_percent": {"La 5d": 42, "Ga 4p": 39, "Pt 5d": 7, "La 4f": 4, "Ga 4s": 2, "the rest": 6}, "states_at_the_fermi_level_per_eV_per_atom_of_its_element": {"La 5d": 1.02, "La 4f": 0.11, "Pt 5d": 0.34, "Ga 4s": 0.026, "Ga 4p": 0.64}}, "ground_state": {"method": "r²SCAN", "program": "our DFT code", "energy_above_hull_meV_per_atom": 43, "magnetic_order": "none"}, "notes_on_the_results": {"notes": ["Within 1.5 eV of the Fermi level the density of states, per eV and atom and averaged over about 0.1 eV, is highest (0.89) at −0.25 eV. It stays above half of that from −1.73 to +1.13 eV, which reaches beyond those 1.5 eV. Within 1.5 eV of the Fermi level it is lowest (0.15) at the upper end of that range."]}, "run_times": {"this_property": ["Our DFT code, r²SCAN single point with density of states (6 atoms, 320 k-points, 2,160-point k-mesh for the density of states): 30 s on 16 vCPUs (AMD EPYC)."]}}